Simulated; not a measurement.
{"series": "Guests in place of Ir at 0.6 and 3.5 Å in IrSi(011)", "what_changes": "the guest", "about": "These values are gathered from the members' own records, and the series may have further members that aren't given here. A pair of members is compared in the methods that have both. The methods disagree on it if two put it in opposite orders, each by more than any stated margin, and it's otherwise too close to tell if one is within that margin. Signs are counted likewise. A percentage is null where the mean size is within the margin. Agreement between methods doesn't show that they're right.", "quantities": [{"quantity": "the formation energy at the inner site, in eV", "methods_and_checks": ["Plane-wave PAW DFT in VASP 6.6.1, with its usual datasets at 450 eV. rev-vdW-DF2 made the structures, from the proposals of the learned potential PET-MAD. RPBE, BEEF-vdW and r²SCAN+rVV10 are single points on those, with all lengths scaled to each one's own lattice. The face is an ideal one, in a small cell with no other defect, and energies are electronic unless they say otherwise. The outer site is that element's outermost, and the inner one the deepest that was calculated on the same sublattice, each with its depth under the face's outermost atoms. B, C, N, O, P, S, the halogens, Ga, As, In and Sb are counted from their hydrides less H2, H from H2, Mn from its free atom, and the rest from their solids. Our check against measurements, mostly quoted ones, had only lone atoms in pure metals, with no halogen and only two on a lattice site. It added the interstitials' zero-point energies. For the deepest H's energy against the enthalpy of solution in the bulk, in 14 cases (H), rev-vdW-DF2 was off by a mean 0.11 eV (24% of their mean size), and by 21% in the changes between them, which met our mark. The first figure is 42% in RPBE, 52% in BEEF-vdW and 23% in r²SCAN+rVV10. For the face's state against the deepest, beside the enthalpy of segregation, in 15 cases (C, S, Si and H), rev-vdW-DF2 was off by a mean 0.29 eV (23% of their mean size), and by 56% in the changes between them, which missed our mark. The first figure is 25% in RPBE, 25% in BEEF-vdW and 30% in r²SCAN+rVV10. Those on a lattice site were off by 0.70 eV (50%) and 0.75 eV (79%), against measurements that we had marked beforehand as weak."], "members": [{"member": "H", "note": "At 0.6 Å the guest lies 1.1 Å off the site, at the side of the vacancy, whose own cost these energies include. At 3.5 Å the guest lies 1.3 Å off the site, at the side of the vacancy, whose own cost these energies include. The state at 0.6 Å isn't the lowest that was found. A structure with the guest over 2.4 Å from the site lies 0.87 eV lower, in rev-vdW-DF2 on the structures' mesh, and such structures weren't sought for themselves. The state at 0.8 Å isn't the lowest that was found. A structure with the guest over 2.4 Å from the site lies 0.21 eV lower, in rev-vdW-DF2 on the structures' mesh, and such structures weren't sought for themselves.", "rev-vdW-DF2": 1.52, "RPBE": 1.62, "BEEF-vdW": 1.89, "r²SCAN+rVV10": 1.64}, {"member": "C", "note": "At 0.6 Å the guest lies 1.5 Å off the site, beside or over the vacancy, rather than in it. At 3.5 Å the guest lies 0.9 Å off the site, beside or over the vacancy, rather than in it. The state at 3.5 Å has a whole plane of the film shifted sideways by 0.3 Å, so its energy may depend on the slab's size.", "rev-vdW-DF2": 4.05, "RPBE": 4.5, "BEEF-vdW": 4.29, "r²SCAN+rVV10": 4.49}, {"member": "N", "note": "At 0.6 Å the guest lies 1.1 Å off the site, beside or over the vacancy, rather than in it. At 3.5 Å the guest lies 1.2 Å off the site, beside or over the vacancy, rather than in it. The state at 0.8 Å may be a magnet, as its test with spin gave no usable energy. The state at 3.5 Å has a whole plane of the film shifted sideways by 0.3 Å, so its energy may depend on the slab's size.", "rev-vdW-DF2": 2.39, "RPBE": 2.93, "BEEF-vdW": 2.81, "r²SCAN+rVV10": 2.76}, {"member": "O", "note": "At 0.6 Å the guest lies 1.6 Å off the site, beside or over the vacancy, rather than in it. At 3.5 Å the guest lies 1.2 Å off the site, beside or over the vacancy, rather than in it.", "rev-vdW-DF2": 1.79, "RPBE": 2.3, "BEEF-vdW": 2.1, "r²SCAN+rVV10": 1.96}, {"member": "F", "note": "At 3.5 Å the guest lies 1.4 Å off the site, beside or over the vacancy, rather than in it.", "rev-vdW-DF2": 2.31, "RPBE": 2.75, "BEEF-vdW": 2.64, "r²SCAN+rVV10": 2.47}, {"member": "Mg", "note": "At 0.6 Å the guest lies 1.1 Å off the site, beside or over the vacancy, rather than in it.", "rev-vdW-DF2": 0.5}, {"member": "Al", "note": "At 0.6 Å the guest lies 1.0 Å off the site, beside or over the vacancy, rather than in it. The state at 3.5 Å has a whole plane of the film shifted sideways by 0.3 Å, so its energy may depend on the slab's size."}, {"member": "Si", "note": "At 0.6 Å the guest lies 2.3 Å off the site, beside or over the vacancy, rather than in it. The state at 0.6 Å isn't the lowest that was found. A structure with the guest over 2.4 Å from the site lies 0.18 eV lower, in rev-vdW-DF2 on the structures' mesh, and such structures weren't sought for themselves. The state at 0.8 Å isn't the lowest that was found. A structure with the guest over 2.4 Å from the site lies 0.26 eV lower, in rev-vdW-DF2 on the structures' mesh, and such structures weren't sought for themselves. The state at 3.5 Å has a whole plane of the film shifted sideways by 0.4 Å, so its energy may depend on the slab's size.", "rev-vdW-DF2": 1.32, "RPBE": 1.36, "BEEF-vdW": 1.54, "r²SCAN+rVV10": 1.44}, {"member": "P", "note": "At 0.6 Å the guest lies 1.6 Å off the site, beside or over the vacancy, rather than in it. The state at 0.8 Å isn't the lowest that was found. A structure with the guest over 2.4 Å from the site lies 0.31 eV lower, in rev-vdW-DF2 on the structures' mesh, and such structures weren't sought for themselves. The state at 3.5 Å has a whole plane of the film shifted sideways by 0.4 Å, so its energy may depend on the slab's size.", "rev-vdW-DF2": 1.45, "RPBE": 2.0, "BEEF-vdW": 1.88, "r²SCAN+rVV10": 1.95}, {"member": "S", "note": "At 0.6 Å the guest lies 1.7 Å off the site, beside or over the vacancy, rather than in it. The state at 3.5 Å has a whole plane of the film shifted sideways by 0.3 Å, so its energy may depend on the slab's size.", "rev-vdW-DF2": 1.87, "RPBE": 2.49, "BEEF-vdW": 2.27, "r²SCAN+rVV10": 2.32}, {"member": "Cl", "note": "At 3.5 Å the guest lies 0.9 Å off the site, beside or over the vacancy, rather than in it. The state at 3.5 Å has a whole plane of the film shifted sideways by 0.3 Å, so its energy may depend on the slab's size.", "rev-vdW-DF2": 3.37, "RPBE": 4.11, "BEEF-vdW": 3.94, "r²SCAN+rVV10": 3.92}, {"member": "Ti", "RPBE": -0.03, "BEEF-vdW": 0.02, "r²SCAN+rVV10": -0.09}, {"member": "Ni", "rev-vdW-DF2": 0.0, "RPBE": 0.05, "BEEF-vdW": 0.09}, {"member": "Cu"}, {"member": "Zn", "note": "The state at 3.5 Å has a whole plane of the film shifted sideways by 0.3 Å, so its energy may depend on the slab's size."}, {"member": "Ga", "note": "At 0.6 Å the guest lies 2.0 Å off the site, beside or over the vacancy, rather than in it. The state at 3.5 Å has a whole plane of the film shifted sideways by 0.3 Å, so its energy may depend on the slab's size.", "RPBE": -0.07}, {"member": "Ge", "note": "At 0.6 Å the guest lies 1.4 Å off the site, beside or over the vacancy, rather than in it. The state at 0.6 Å isn't the lowest that was found. A structure with the guest over 2.4 Å from the site lies 0.17 eV lower, in rev-vdW-DF2 on the structures' mesh, and such structures weren't sought for themselves. The state at 0.8 Å isn't the lowest that was found. A structure with the guest over 2.4 Å from the site lies 0.17 eV lower, in rev-vdW-DF2 on the structures' mesh, and such structures weren't sought for themselves. The state at 3.5 Å has a whole plane of the film shifted sideways by 0.4 Å, so its energy may depend on the slab's size.", "rev-vdW-DF2": 1.82, "RPBE": 1.88, "BEEF-vdW": 2.06, "r²SCAN+rVV10": 1.96}, {"member": "As", "note": "At 0.6 Å the guest lies 1.6 Å off the site, beside or over the vacancy, rather than in it. The state at 0.8 Å isn't the lowest that was found. A structure with the guest over 2.4 Å from the site lies 0.24 eV lower, in rev-vdW-DF2 on the structures' mesh, and such structures weren't sought for themselves. The state at 3.5 Å has a whole plane of the film shifted sideways by 0.4 Å, so its energy may depend on the slab's size.", "rev-vdW-DF2": 1.3, "RPBE": 1.87, "BEEF-vdW": 1.7, "r²SCAN+rVV10": 1.86}, {"member": "Br", "note": "At 0.6 Å the guest lies 2.2 Å off the site, beside or over the vacancy, rather than in it. The state at 0.6 Å isn't the lowest that was found. A structure with the guest over 2.4 Å from the site lies 0.31 eV lower, in rev-vdW-DF2 on the structures' mesh, and such structures weren't sought for themselves. The state at 3.5 Å has a whole plane of the film shifted sideways by 0.3 Å, so its energy may depend on the slab's size. The state at 3.5 Å isn't the lowest that was found. A structure with one of the film's atoms moved by over 1.5 Å lies 0.25 eV lower, in rev-vdW-DF2 on the structures' mesh, and such structures weren't sought for themselves.", "rev-vdW-DF2": 3.79, "RPBE": 4.53, "BEEF-vdW": 4.37, "r²SCAN+rVV10": 4.45}, {"member": "Zr", "note": "At 0.6 Å the guest lies 1.0 Å off the site, beside or over the vacancy, rather than in it. The state at 3.5 Å has a whole plane of the film shifted sideways by 0.4 Å, so its energy may depend on the slab's size.", "rev-vdW-DF2": 0.06}, {"member": "Nb"}, {"member": "Mo", "rev-vdW-DF2": 1.28, "RPBE": 1.32, "BEEF-vdW": 1.34, "r²SCAN+rVV10": 1.46}, {"member": "Ru"}, {"member": "Rh"}, {"member": "Pd", "RPBE": -0.07, "BEEF-vdW": 0.04, "r²SCAN+rVV10": -0.04}, {"member": "Ag", "rev-vdW-DF2": 1.29, "RPBE": 1.44, "BEEF-vdW": 1.62, "r²SCAN+rVV10": 1.5}, {"member": "In", "note": "At 0.6 Å the guest lies 1.7 Å off the site, beside or over the vacancy, rather than in it. The state at 3.5 Å has a whole plane of the film shifted sideways by 0.3 Å, so its energy may depend on the slab's size.", "BEEF-vdW": -0.02}, {"member": "Sn", "note": "At 0.6 Å the guest lies 1.6 Å off the site, beside or over the vacancy, rather than in it. The state at 0.6 Å isn't the lowest that was found. A structure with the guest over 2.4 Å from the site lies 0.04 eV lower, in rev-vdW-DF2 on the structures' mesh, and such structures weren't sought for themselves. The state at 3.5 Å has a whole plane of the film shifted sideways by 0.4 Å, so its energy may depend on the slab's size. The state at 3.5 Å isn't the lowest that was found. A structure with one of the film's atoms moved by over 1.5 Å lies 0.24 eV lower, in rev-vdW-DF2 on the structures' mesh, and such structures weren't sought for themselves.", "rev-vdW-DF2": 2.02, "RPBE": 2.15, "BEEF-vdW": 2.28, "r²SCAN+rVV10": 2.1}, {"member": "Sb", "note": "At 0.6 Å the guest lies 1.7 Å off the site, beside or over the vacancy, rather than in it. The state at 0.6 Å isn't the lowest that was found. A structure with the guest over 2.4 Å from the site lies 0.27 eV lower, in rev-vdW-DF2 on the structures' mesh, and such structures weren't sought for themselves. The state at 0.8 Å isn't the lowest that was found. A structure with the guest over 2.4 Å from the site lies 0.20 eV lower, in rev-vdW-DF2 on the structures' mesh, and such structures weren't sought for themselves. The state at 3.5 Å has a whole plane of the film shifted sideways by 0.4 Å, so its energy may depend on the slab's size. The state at 3.5 Å isn't the lowest that was found. A structure with one of the film's atoms moved by over 1.5 Å lies 0.63 eV lower, in rev-vdW-DF2 on the structures' mesh, and such structures weren't sought for themselves.", "rev-vdW-DF2": 1.21, "RPBE": 1.74, "BEEF-vdW": 1.54, "r²SCAN+rVV10": 1.45}, {"member": "I", "note": "The state at 3.5 Å has a whole plane of the film shifted sideways by 0.4 Å, so its energy may depend on the slab's size. The state at 3.5 Å isn't the lowest that was found. A structure with one of the film's atoms moved by over 1.5 Å lies 0.61 eV lower, in rev-vdW-DF2 on the structures' mesh, and such structures weren't sought for themselves.", "rev-vdW-DF2": 4.29, "RPBE": 4.99, "BEEF-vdW": 4.77, "r²SCAN+rVV10": 4.99}, {"member": "Hf", "note": "At 0.6 Å the guest lies 0.9 Å off the site, beside or over the vacancy, rather than in it. The state at 3.5 Å has a whole plane of the film shifted sideways by 0.3 Å, so its energy may depend on the slab's size.", "rev-vdW-DF2": -0.02, "r²SCAN+rVV10": 0.05}, {"member": "Ta", "rev-vdW-DF2": 0.7}, {"member": "W", "rev-vdW-DF2": 1.64, "RPBE": 1.68, "BEEF-vdW": 1.74, "r²SCAN+rVV10": 1.81}, {"member": "Pt"}]}, {"quantity": "the energy at the outer site over that at the inner, in eV", "methods_and_checks": ["Plane-wave PAW DFT in VASP 6.6.1, with its usual datasets at 450 eV. rev-vdW-DF2 made the structures, from the proposals of the learned potential PET-MAD. RPBE, BEEF-vdW and r²SCAN+rVV10 are single points on those, with all lengths scaled to each one's own lattice. The face is an ideal one, in a small cell with no other defect, and energies are electronic unless they say otherwise. The outer site is that element's outermost, and the inner one the deepest that was calculated on the same sublattice, each with its depth under the face's outermost atoms. B, C, N, O, P, S, the halogens, Ga, As, In and Sb are counted from their hydrides less H2, H from H2, Mn from its free atom, and the rest from their solids. Our check against measurements, mostly quoted ones, had only lone atoms in pure metals, with no halogen and only two on a lattice site. It added the interstitials' zero-point energies. For the deepest H's energy against the enthalpy of solution in the bulk, in 14 cases (H), rev-vdW-DF2 was off by a mean 0.11 eV (24% of their mean size), and by 21% in the changes between them, which met our mark. The first figure is 42% in RPBE, 52% in BEEF-vdW and 23% in r²SCAN+rVV10. For the face's state against the deepest, beside the enthalpy of segregation, in 15 cases (C, S, Si and H), rev-vdW-DF2 was off by a mean 0.29 eV (23% of their mean size), and by 56% in the changes between them, which missed our mark. The first figure is 25% in RPBE, 25% in BEEF-vdW and 30% in r²SCAN+rVV10. Those on a lattice site were off by 0.70 eV (50%) and 0.75 eV (79%), against measurements that we had marked beforehand as weak."], "members": [{"member": "H", "note": "At 0.6 Å the guest lies 1.1 Å off the site, at the side of the vacancy, whose own cost these energies include. At 3.5 Å the guest lies 1.3 Å off the site, at the side of the vacancy, whose own cost these energies include. The state at 0.6 Å isn't the lowest that was found. A structure with the guest over 2.4 Å from the site lies 0.87 eV lower, in rev-vdW-DF2 on the structures' mesh, and such structures weren't sought for themselves. The state at 0.8 Å isn't the lowest that was found. A structure with the guest over 2.4 Å from the site lies 0.21 eV lower, in rev-vdW-DF2 on the structures' mesh, and such structures weren't sought for themselves.", "rev-vdW-DF2": 0.05, "RPBE": 0.24, "BEEF-vdW": 0.1}, {"member": "C", "note": "At 0.6 Å the guest lies 1.5 Å off the site, beside or over the vacancy, rather than in it. At 3.5 Å the guest lies 0.9 Å off the site, beside or over the vacancy, rather than in it. The state at 3.5 Å has a whole plane of the film shifted sideways by 0.3 Å, so its energy may depend on the slab's size.", "rev-vdW-DF2": -0.19, "RPBE": -0.22, "BEEF-vdW": -0.22, "r²SCAN+rVV10": -0.21}, {"member": "N", "note": "At 0.6 Å the guest lies 1.1 Å off the site, beside or over the vacancy, rather than in it. At 3.5 Å the guest lies 1.2 Å off the site, beside or over the vacancy, rather than in it. The state at 0.8 Å may be a magnet, as its test with spin gave no usable energy. The state at 3.5 Å has a whole plane of the film shifted sideways by 0.3 Å, so its energy may depend on the slab's size."}, {"member": "O", "note": "At 0.6 Å the guest lies 1.6 Å off the site, beside or over the vacancy, rather than in it. At 3.5 Å the guest lies 1.2 Å off the site, beside or over the vacancy, rather than in it.", "rev-vdW-DF2": -1.35, "RPBE": -1.4, "BEEF-vdW": -1.43, "r²SCAN+rVV10": -1.33}, {"member": "Mg", "note": "At 0.6 Å the guest lies 1.1 Å off the site, beside or over the vacancy, rather than in it.", "rev-vdW-DF2": -0.55, "BEEF-vdW": -0.41}, {"member": "Al", "note": "At 0.6 Å the guest lies 1.0 Å off the site, beside or over the vacancy, rather than in it. The state at 3.5 Å has a whole plane of the film shifted sideways by 0.3 Å, so its energy may depend on the slab's size.", "rev-vdW-DF2": 0.02, "BEEF-vdW": 0.19, "r²SCAN+rVV10": 0.22}, {"member": "Si", "note": "At 0.6 Å the guest lies 2.3 Å off the site, beside or over the vacancy, rather than in it. The state at 0.6 Å isn't the lowest that was found. A structure with the guest over 2.4 Å from the site lies 0.18 eV lower, in rev-vdW-DF2 on the structures' mesh, and such structures weren't sought for themselves. The state at 0.8 Å isn't the lowest that was found. A structure with the guest over 2.4 Å from the site lies 0.26 eV lower, in rev-vdW-DF2 on the structures' mesh, and such structures weren't sought for themselves. The state at 3.5 Å has a whole plane of the film shifted sideways by 0.4 Å, so its energy may depend on the slab's size.", "rev-vdW-DF2": -0.66, "BEEF-vdW": -0.53, "r²SCAN+rVV10": -0.61}, {"member": "P", "note": "At 0.6 Å the guest lies 1.6 Å off the site, beside or over the vacancy, rather than in it. The state at 0.8 Å isn't the lowest that was found. A structure with the guest over 2.4 Å from the site lies 0.31 eV lower, in rev-vdW-DF2 on the structures' mesh, and such structures weren't sought for themselves. The state at 3.5 Å has a whole plane of the film shifted sideways by 0.4 Å, so its energy may depend on the slab's size.", "rev-vdW-DF2": -0.98, "RPBE": -0.95, "BEEF-vdW": -1.05, "r²SCAN+rVV10": -1.15}, {"member": "S", "note": "At 0.6 Å the guest lies 1.7 Å off the site, beside or over the vacancy, rather than in it. The state at 3.5 Å has a whole plane of the film shifted sideways by 0.3 Å, so its energy may depend on the slab's size.", "rev-vdW-DF2": -1.8, "RPBE": -1.77, "BEEF-vdW": -1.82, "r²SCAN+rVV10": -1.98}, {"member": "Ti"}, {"member": "Ni", "rev-vdW-DF2": -0.04, "RPBE": 0.02, "BEEF-vdW": -0.03, "r²SCAN+rVV10": -0.01}, {"member": "Cu", "rev-vdW-DF2": -0.13, "RPBE": -0.04, "r²SCAN+rVV10": -0.07}, {"member": "Zn", "note": "The state at 3.5 Å has a whole plane of the film shifted sideways by 0.3 Å, so its energy may depend on the slab's size.", "RPBE": -0.13, "BEEF-vdW": -0.22, "r²SCAN+rVV10": -0.13}, {"member": "Ga", "note": "At 0.6 Å the guest lies 2.0 Å off the site, beside or over the vacancy, rather than in it. The state at 3.5 Å has a whole plane of the film shifted sideways by 0.3 Å, so its energy may depend on the slab's size.", "rev-vdW-DF2": -0.68, "RPBE": -0.52, "r²SCAN+rVV10": -0.4}, {"member": "Ge", "note": "At 0.6 Å the guest lies 1.4 Å off the site, beside or over the vacancy, rather than in it. The state at 0.6 Å isn't the lowest that was found. A structure with the guest over 2.4 Å from the site lies 0.17 eV lower, in rev-vdW-DF2 on the structures' mesh, and such structures weren't sought for themselves. The state at 0.8 Å isn't the lowest that was found. A structure with the guest over 2.4 Å from the site lies 0.17 eV lower, in rev-vdW-DF2 on the structures' mesh, and such structures weren't sought for themselves. The state at 3.5 Å has a whole plane of the film shifted sideways by 0.4 Å, so its energy may depend on the slab's size.", "rev-vdW-DF2": -1.29, "RPBE": -1.13, "BEEF-vdW": -1.26, "r²SCAN+rVV10": -1.12}, {"member": "As", "note": "At 0.6 Å the guest lies 1.6 Å off the site, beside or over the vacancy, rather than in it. The state at 0.8 Å isn't the lowest that was found. A structure with the guest over 2.4 Å from the site lies 0.24 eV lower, in rev-vdW-DF2 on the structures' mesh, and such structures weren't sought for themselves. The state at 3.5 Å has a whole plane of the film shifted sideways by 0.4 Å, so its energy may depend on the slab's size.", "rev-vdW-DF2": -1.53, "RPBE": -1.47, "BEEF-vdW": -1.56, "r²SCAN+rVV10": -1.72}, {"member": "Br", "note": "At 0.6 Å the guest lies 2.2 Å off the site, beside or over the vacancy, rather than in it. The state at 0.6 Å isn't the lowest that was found. A structure with the guest over 2.4 Å from the site lies 0.31 eV lower, in rev-vdW-DF2 on the structures' mesh, and such structures weren't sought for themselves. The state at 3.5 Å has a whole plane of the film shifted sideways by 0.3 Å, so its energy may depend on the slab's size. The state at 3.5 Å isn't the lowest that was found. A structure with one of the film's atoms moved by over 1.5 Å lies 0.25 eV lower, in rev-vdW-DF2 on the structures' mesh, and such structures weren't sought for themselves.", "rev-vdW-DF2": -3.86, "RPBE": -3.89, "BEEF-vdW": -4.03, "r²SCAN+rVV10": -4.28}, {"member": "Zr", "note": "At 0.6 Å the guest lies 1.0 Å off the site, beside or over the vacancy, rather than in it. The state at 3.5 Å has a whole plane of the film shifted sideways by 0.4 Å, so its energy may depend on the slab's size.", "RPBE": -0.09, "BEEF-vdW": -0.2}, {"member": "Nb", "RPBE": 0.42}, {"member": "Mo", "rev-vdW-DF2": 0.29, "r²SCAN+rVV10": 0.29}, {"member": "Ru", "rev-vdW-DF2": 0.2, "RPBE": 0.2, "BEEF-vdW": 0.21, "r²SCAN+rVV10": 0.23}, {"member": "Rh", "rev-vdW-DF2": 0.0, "RPBE": 0.01, "BEEF-vdW": 0.0, "r²SCAN+rVV10": 0.01}, {"member": "Pd", "rev-vdW-DF2": -0.15}, {"member": "Ag", "rev-vdW-DF2": -0.43, "RPBE": -0.41}, {"member": "In", "note": "At 0.6 Å the guest lies 1.7 Å off the site, beside or over the vacancy, rather than in it. The state at 3.5 Å has a whole plane of the film shifted sideways by 0.3 Å, so its energy may depend on the slab's size.", "rev-vdW-DF2": -1.48, "RPBE": -1.36, "BEEF-vdW": -1.48, "r²SCAN+rVV10": -1.26}, {"member": "Sn", "note": "At 0.6 Å the guest lies 1.6 Å off the site, beside or over the vacancy, rather than in it. The state at 0.6 Å isn't the lowest that was found. A structure with the guest over 2.4 Å from the site lies 0.04 eV lower, in rev-vdW-DF2 on the structures' mesh, and such structures weren't sought for themselves. The state at 3.5 Å has a whole plane of the film shifted sideways by 0.4 Å, so its energy may depend on the slab's size. The state at 3.5 Å isn't the lowest that was found. A structure with one of the film's atoms moved by over 1.5 Å lies 0.24 eV lower, in rev-vdW-DF2 on the structures' mesh, and such structures weren't sought for themselves.", "rev-vdW-DF2": -1.9, "RPBE": -1.73, "BEEF-vdW": -1.85, "r²SCAN+rVV10": -1.72}, {"member": "Sb", "note": "At 0.6 Å the guest lies 1.7 Å off the site, beside or over the vacancy, rather than in it. The state at 0.6 Å isn't the lowest that was found. A structure with the guest over 2.4 Å from the site lies 0.27 eV lower, in rev-vdW-DF2 on the structures' mesh, and such structures weren't sought for themselves. The state at 0.8 Å isn't the lowest that was found. A structure with the guest over 2.4 Å from the site lies 0.20 eV lower, in rev-vdW-DF2 on the structures' mesh, and such structures weren't sought for themselves. The state at 3.5 Å has a whole plane of the film shifted sideways by 0.4 Å, so its energy may depend on the slab's size. The state at 3.5 Å isn't the lowest that was found. A structure with one of the film's atoms moved by over 1.5 Å lies 0.63 eV lower, in rev-vdW-DF2 on the structures' mesh, and such structures weren't sought for themselves.", "rev-vdW-DF2": -2.39, "RPBE": -2.22, "BEEF-vdW": -2.31, "r²SCAN+rVV10": -2.38}, {"member": "Hf", "note": "At 0.6 Å the guest lies 0.9 Å off the site, beside or over the vacancy, rather than in it. The state at 3.5 Å has a whole plane of the film shifted sideways by 0.3 Å, so its energy may depend on the slab's size.", "RPBE": 0.24}, {"member": "Ta", "rev-vdW-DF2": 0.57, "RPBE": 0.64, "BEEF-vdW": 0.61, "r²SCAN+rVV10": 0.6}, {"member": "W", "rev-vdW-DF2": 0.41, "BEEF-vdW": 0.44}, {"member": "Pt", "rev-vdW-DF2": -0.15, "RPBE": -0.13}]}]}